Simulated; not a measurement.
{"formula": "Pd5Ag2Bi2", "space_group": "C2/m", "property": "Bader charges", "method": {"name": "r²SCAN, with Bader's analysis of the density", "program": "our DFT code", "known_error": "In our tests on over 100 crystals, our DFT code's and VASP's mean charges of an element differed by 0.01 e in the median, and by about 0.3 e at most, in perchlorates, where our DFT code's match a calculation with all the electrons."}, "notes": ["A Bader charge is not an oxidation state: in a salt it's usually smaller, and in an alloy it also counts how the atoms share the space.", "Our own script averages the atoms' charges, and gives any maximum of the density on a bond between two like atoms of a non-metal or metalloid to those atoms.", "Electrons between the atoms, as in an electride, count as an atom's unless the density has a maximum there.", "The values leave out spin–orbit coupling."], "values": {"mean_charges_e": {"Pd": -0.22, "Ag": 0.07, "Bi": 0.48}, "mean_basin_volumes_Å3": {"Pd": 17.3, "Ag": 17.3, "Bi": 21.5}}, "structure": {"cell": {"a": 13.033, "b": 4.272, "c": 6.213, "beta": 108.55}, "sites": [["Pd", "2a", 0, 0, 0], ["Pd", "4i", 0.1035, 0, 0.659], ["Pd", "4i", 0.4334, 0, 0.6444], ["Ag", "4i", 0.2152, 0, 0.3477], ["Bi", "4i", 0.3625, 0, 0.0394]], "relaxed_in": "r²SCAN", "starting_structure": "a calculated one from the Alexandria database"}, "ground_state": {"method": "r²SCAN", "program": "our DFT code", "energy_above_hull_meV_per_atom": 92, "magnetic_order": "none"}, "run_times": {"this_property": ["Our DFT code, r²SCAN single point with Bader charges (9 atoms, 576 k-points): 30 s on 16 vCPUs (Intel Xeon)."]}}